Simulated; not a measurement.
{"property": "core-level binding energies and their shifts (XPS)", "surface": "Si₀.₅Ge₀.₅(100)-(2×1), with one Cl on each dimer atom", "species": "SiH3(NiPr2) ((diisopropylamino)silane), after a reaction on the surface. It is split into C6H16ClNSi (with Cl from the slab, with no bond to the surface) and H (bonded to the surface's Ge). Within the adsorbate 1 Si–H bond opened. Within the slab 1 Ge–Cl bond opened.", "structure_from": "r²SCAN+rVV10 in our DFT code relaxed it, after a search with a learned potential. That search was for the whole adsorbate and met this product on the way, so other products may lie lower, and the barrier to it wasn't calculated. In that functional it lies at -1.01 eV from the clean slab and the free adsorbate.", "series": ["Core levels of the products of the adsorption of the monoaminosilanes on Si₀.₅Ge₀.₅(100)-(2×1), with one Cl on each dimer atom, changing the amino group", "Core levels of the products of the adsorption of SiH3(NiPr2) on the Cl-ended (100) faces of Si and Ge, changing the share of Ge", "Core levels of the products of the adsorption of SiH3(NiPr2) on Si₀.₅Ge₀.₅(100), changing how the surface is ended"], "slab": "The slab was cut from the bulk crystal, with 7 atomic layers and an H-capped back. The lowest 2 layers and their H are held. Here its cell has 29 Si, 28 Ge, 33 H, 8 Cl, 6 C and N in all, on 1.22 nm², which makes 0.82 of the added species per nm². The alloy is one random arrangement, with each layer half Ge and every dimer Si–Ge, whereas Ge gathers at a real face.", "definition": "A binding energy is the energy that takes one electron out of that atom's core shell, with the other electrons relaxed and the nuclei held, as in the main line of an X-ray photoelectron spectrum (XPS). It counts from the clean face's vacuum level, with the substrate's own lines held where they are on the clean face, as spectra are aligned in practice. A measured spectrum counts from the sample's Fermi level, and so lies several eV lower, so it's the distances between the lines here, the substrate's included, that compare with one. A shift is this line less the other, so that a positive one is a higher binding energy. Its initial-state part is the change in the depth of the shell's Kohn–Sham level without a hole, and its final-state part is the rest, which is negative where the hole is better screened. Satellites, multiplets and vibrations are left out.", "method": "Plane-wave PAW DFT in VASP 6.6.1, in r²SCAN, HSE06 and PBEsol, all on that one structure, with a cutoff of 450 eV, real-space projectors, Gaussian smearing of 0.05 eV, a shifted 2×2 mesh, and the Coulomb kernel cut off across the vacuum. The PAW files are Si_GW, Ge_d, H, Cl_GW, C and N_GW. Each energy is the difference of two self-consistent total energies, with and without the hole (ΔSCF). The hole is spherical and has no spin, and the rest of the core is frozen. The runs have no spin. The electron leaves the slab. Our own classical correction turns the thin slab, with a hole in every cell, into a thick solid with one hole. It treats the hole as a charge in a layered dielectric (after Komsa and Pasquarello, Phys. Rev. Lett. 110, 095505, 2013), whose permittivity is the slab's own answer to a field in r²SCAN. With a hole the bands' fillings are held, with few or no empty bands, so VASP's warnings of too few bands and of their order are expected. The energy is minimised until a step gains under 3 meV, or for at most 16 steps (twice, if those still gain over 30), in PBEsol from the ground state's orbitals, and then in each other functional from the last one's. That aims at the state which grows out of the ground state, though where the hole pulls an empty level down, electrons can drift into it. Ge's 3d shell is in the valence, so a hole in its 3p shell stands in for one in 3d. HSE06 took one point of that mesh, plus r²SCAN's change from there to the whole mesh. Charges are Bader's, from critic2, and count the hole's own. They're only a rough guide to a shift, since a hole makes its atom's basin swell, and the border between two atoms of one element moves easily. So a species' gain of Bader electrons overstates what the hole draws from the slab, most of all where its atom is bonded to the surface. A bond here is a distance within about 0.4 Å of the sum of two covalent radii. For H that is 0.3 Å, so a line's fragment may be named without an H that bridges to the surface.", "scale": "The calculation gives only differences, so each functional is made to match one measured line of each element, which no shift depends on: Si 2p3/2 at 107.1 eV in SiH4 gas (our estimate from the 107.3 eV that Ozaki et al., 2016 give for Si 2p, which we take for the doublet's centre); N 1s at 405.52 eV in NH3 gas (as given by Jana and Herbert, 2023); C 1s at 290.84 eV in CH4 gas (as given by Wang and Chong, 2025); Cl 2p3/2 at 207.39 eV in HCl gas (as given by Beach, 1985); Ge 3d5/2 at 36.85 eV in GeH4 gas (our estimate from the unresolved doublet's 36.9 eV in Perry and Jolly, 1973, on a later calibration).", "known_errors": "Our lab check was on bare and ended faces of Si, Ge, diamond and SiC, small organic molecules on Si and Ge, and bare III–V faces. r²SCAN missed 31 measured shifts between two lines of one element in one sample by 0.12 eV on average, or 25% of their mean size (HSE06 by 0.12 eV and PBEsol by 0.14 eV), and by 0.6 at most, and had the right sign in 24 of the 25 of 0.2 eV or more. It missed 6 distances between lines of unlike elements by 0.17 eV on average, or 0.06% (HSE06 by 0.16 eV and PBEsol by 0.24 eV), and by 0.3 at most. In a change of those from one species or surface to another it missed by 0.23 eV, or 25% of the changes' mean size. That met our own marks. It had no case like this one, with such a species on this sort of substrate, so these values' errors may be larger. On the molecules by which we chose the PAW files, r²SCAN's shifts differed on average from those of all-electron PySCF, whose whole core relaxes, by 0.18 eV for Si (7%; 6 molecules; 0.11 eV in the final-state part alone), 0.04 eV for N (1%; 8 molecules; 0.02 eV in the final-state part alone), 0.05 eV for C (1%; 10 molecules; 0.03 eV in the final-state part alone), 0.09 eV for Cl (3%; 7 molecules; 0.03 eV in the final-state part alone) and 0.04 eV for Ge (1%; 5 molecules; 0.10 eV in the final-state part alone). In tests on a few insulators and semiconductors, a line moved by 0.03 eV on average and 0.16 at most with the holes twice as far apart, at the same coverage (21 holes, in PBEsol); by 0.03 eV on average and 0.10 at most with a thicker slab (9 holes, in PBEsol); by 0.01 eV on average and 0.08 at most with a finer k-mesh (15 holes, in PBEsol); by 0.03 eV on average and 0.13 at most with a cutoff of 600 eV and exact projectors (9 holes, in r²SCAN). Between our thin slabs of one compound, the distance of the substrate's own lines from each other varies by up to about 0.4 eV (0.7 in SrTiO₃). No shift of a surface species from a free molecule was checked against measurements, and such a one also has the error of the face's vacuum level. The lines are for this coverage, and include the field of the species in the other cells. In three PBEsol tests outside metals, a quarter of the coverage moved a line by 0.14 to 0.37 eV, or 14 to 27% of the species' change to the vacuum level. A line also depends on its structure: bonds 0.02 Å shorter moved one molecule's Hf 4f by 0.22 eV.", "substrate": {"about": "Its own lines are of a hole on one atom near the clean slab's middle, which is only 6 Å under its outermost atoms, moved by their initial-state shifts to the mean of that element's atoms there.", "binding_energy_eV": {"Si 2p3/2": {"r²SCAN": 105.31, "HSE06": 105.43, "PBEsol": 105.36}, "Ge 3d5/2": {"r²SCAN": 34.98, "HSE06": 35.11, "PBEsol": 34.96}}, "standard_deviation_of_those_atoms'_levels_in_r²SCAN_eV": {"Si": 0.14, "Ge": 0.1}, "electronic_permittivity_in_the_slab's_middle_in_r²SCAN": 12.5, "change_of_the_vacuum_level_from_the_clean_face's_in_r²SCAN_eV": -0.52}, "lines": [{"line": "Si 2p3/2", "atom": "Si1", "which_is": "Si in C6H16NSi, bonded to 2 H and N, and to Cl of the surface", "atoms_like_it_with_itself": 1, "bond_lengths_ang": {"H": [1.48, 1.48], "N": [1.7], "surface Cl": [2.09]}, "height_over_the_clean_face's_outermost_heavy_atom_ang": 1.8, "binding_energy_eV": {"r²SCAN": 106.38, "HSE06": 106.46, "PBEsol": 106.26}, "shifts": [{"from": "the substrate's own line", "eV": {"r²SCAN": 1.07, "HSE06": 1.03, "PBEsol": 0.89}, "initial-state_part_in_r²SCAN_eV": -0.79, "final-state_part_in_r²SCAN_eV": 1.86}, {"from": "free SiH3(NiPr2)'s Si bonded to 3 H and N", "eV": {"r²SCAN": -0.03, "HSE06": 0.02, "PBEsol": -0.13}, "initial-state_part_in_r²SCAN_eV": 1.38, "final-state_part_in_r²SCAN_eV": -1.41}], "in_r²SCAN": {"bader_charge_without_and_with_the_hole_e": [2.79, 2.2], "species'_gain_of_bader_electrons_with_the_hole": 0.4, "correction_for_the_hole's_images_already_included_eV": 3.31}}, {"line": "N 1s", "atom": "N2", "which_is": "N in C6H16NSi, bonded to 2 C and Si", "atoms_like_it_with_itself": 1, "bond_lengths_ang": {"C": [1.47, 1.48], "Si": [1.7]}, "height_over_the_clean_face's_outermost_heavy_atom_ang": 3.1, "binding_energy_eV": {"r²SCAN": 403.28, "HSE06": 403.34, "PBEsol": 403.42}, "shifts": [{"from": "free SiH3(NiPr2)'s N bonded to 2 C and Si", "eV": {"r²SCAN": -0.35, "HSE06": -0.32, "PBEsol": -0.39}, "initial-state_part_in_r²SCAN_eV": 0.8, "final-state_part_in_r²SCAN_eV": -1.15}], "in_r²SCAN": {"bader_charge_without_and_with_the_hole_e": [-1.56, -1.34], "species'_gain_of_bader_electrons_with_the_hole": 0.12, "correction_for_the_hole's_images_already_included_eV": 3.47}}, {"line": "C 1s", "atom": "C3", "which_is": "C in C6H16NSi, bonded to H, N and 2 C", "atoms_like_it_with_itself": 2, "bond_lengths_ang": {"H": [1.1], "N": [1.48], "C": [1.53, 1.53]}, "height_over_the_clean_face's_outermost_heavy_atom_ang": 3.8, "binding_energy_eV": {"r²SCAN": 290.97, "HSE06": 291.02, "PBEsol": 291.0}, "shifts": [{"from": "free SiH3(NiPr2)'s C bonded to H, N and 2 C", "eV": {"r²SCAN": -0.39, "HSE06": -0.38, "PBEsol": -0.43}, "initial-state_part_in_r²SCAN_eV": 0.57, "final-state_part_in_r²SCAN_eV": -0.96}], "in_r²SCAN": {"bader_charge_without_and_with_the_hole_e": [0.41, -0.7], "species'_gain_of_bader_electrons_with_the_hole": 0.07, "correction_for_the_hole's_images_already_included_eV": 3.57}}, {"line": "C 1s", "atom": "C4", "which_is": "C in C6H16NSi, bonded to 3 H and C", "atoms_like_it_with_itself": 4, "bond_lengths_ang": {"H": [1.09, 1.09, 1.09], "C": [1.53]}, "height_over_the_clean_face's_outermost_heavy_atom_ang": 2.9, "binding_energy_eV": {"r²SCAN": 289.62, "HSE06": 289.64, "PBEsol": 289.61}, "shifts": [{"from": "free SiH3(NiPr2)'s C bonded to 3 H and C", "eV": {"r²SCAN": -0.68, "HSE06": -0.68, "PBEsol": -0.72}, "initial-state_part_in_r²SCAN_eV": 0.42, "final-state_part_in_r²SCAN_eV": -1.1}], "in_r²SCAN": {"bader_charge_without_and_with_the_hole_e": [0.02, -1.1], "species'_gain_of_bader_electrons_with_the_hole": 0.06, "range_of_the_like_atoms'_initial-state_shifts_from_this_one_eV": [-0.02, 0.11], "correction_for_the_hole's_images_already_included_eV": 3.45}}, {"line": "Cl 2p3/2", "atom": "Cl5", "which_is": "surface Cl bonded to Si of the species", "atoms_like_it_with_itself": 1, "bond_lengths_ang": {"species Si": [2.09]}, "height_over_the_clean_face's_outermost_heavy_atom_ang": 2.3, "binding_energy_eV": {"r²SCAN": 204.47, "HSE06": 204.46, "PBEsol": 204.41}, "in_r²SCAN": {"bader_charge_without_and_with_the_hole_e": [-0.78, -0.01], "correction_for_the_hole's_images_already_included_eV": 3.33}}, {"line": "Ge 3d5/2", "atom": "Ge6", "which_is": "surface Ge bonded to H and 3 Si", "atoms_like_it_with_itself": 1, "bond_lengths_ang": {"H": [1.53], "Si": [2.4, 2.4, 2.46]}, "height_over_the_clean_face's_outermost_heavy_atom_ang": -2.0, "binding_energy_eV": {"r²SCAN": 35.07, "HSE06": 35.22, "PBEsol": 35.03}, "shifts": [{"from": "the substrate's own line", "eV": {"r²SCAN": 0.09, "HSE06": 0.1, "PBEsol": 0.07}, "initial-state_part_in_r²SCAN_eV": -0.13, "final-state_part_in_r²SCAN_eV": 0.22}], "in_r²SCAN": {"bader_charge_without_and_with_the_hole_e": [0.08, -0.55], "correction_for_the_hole's_images_already_included_eV": 2.66}}], "agreement_of_the_functionals": {"shifts_whose_sign_they_agree_on": 4, "shifts_whose_sign_they_disagree_on": 0, "other_shifts_within_0.1_eV_of_zero_in_one_or_more": 2, "their_mean_span": "0.09 eV, or 20% of the shifts' mean size"}, "clean_face's_top_atoms'_binding_energies_in_r²SCAN_eV": ["Cl bonded to Ge, 0.1 Å deep: 204.16", "Si bonded to Cl and 3 Ge, 2.0 Å deep: 106.12", "Ge bonded to Cl, 2 Ge and Si, 2.0 Å deep: 35.53", "Cl bonded to Si, 0.1 Å deep: 204.76", "Si bonded to Cl, Si and 2 Ge, 2.1 Å deep: 106.08", "Ge bonded to Cl, 2 Si and Ge, 2.1 Å deep: 35.53", "Ge bonded to Cl and 3 Si, 2.1 Å deep: 35.52", "Si bonded to Cl, 2 Si and Ge, 2.1 Å deep: 106.07"], "structure": {"about": "In Å, with z along the outward normal. The atoms with lines are numbered, and the rest of the species and the slab's nearest atoms follow.", "cell_ang": [[11.067, 0.0, 0.0], [0.0, 11.067, 0.0], [0.0, 0.0, 27.0]], "atoms": ["Si1 0.00 0.00 0.00", "N2 0.74 0.80 1.30", "C3 0.05 1.91 2.00", "C4 -0.02 3.18 1.15", "Cl5 -1.08 -1.73 0.48", "Ge6 -0.74 -1.01 -3.82", "H -1.00 0.90 -0.60", "H 0.98 -0.46 -1.00", "C 3.11 1.42 1.62", "C 2.01 0.40 1.91", "C 2.45 -1.00 1.48", "C -1.34 1.50 2.49", "H 3.30 1.46 0.55", "H 2.83 2.42 1.96", "H 4.04 1.14 2.13", "H 1.84 0.36 3.00", "H 2.70 -1.03 0.42", "H 1.68 -1.74 1.68", "H 3.35 -1.28 2.03", "H 0.66 2.13 2.88", "H -0.65 3.03 0.27", "H 0.97 3.48 0.81", "H -0.45 4.00 1.73", "H -1.28 0.60 3.10", "H -1.79 2.30 3.08", "H -2.00 1.29 1.65", "H -1.24 -0.66 -2.42", "Si -2.51 -1.95 -5.14", "Si 0.24 0.81 -5.04", "Si 1.01 -2.74 -3.80", "Cl 4.32 -0.36 -1.82", "Cl -1.25 5.13 -1.78", "Cl 1.56 2.44 -2.00", "Cl 1.55 -3.34 -1.92", "Cl 7.12 2.15 -1.94"]}, "run_times": ["the ground state of a slab in VASP, in PBEsol and then r²SCAN, with its answer to a field (105 atoms): 1,439 s on 16 vCPUs (AMD EPYC).", "the ground state of a slab in VASP, in PBEsol and then r²SCAN and then HSE06 (105 atoms): 2,316 s on 16 vCPUs (AMD EPYC).", "a core hole of a slab in VASP, in PBEsol and then r²SCAN, 6 runs (105 atoms): 387 to 653 s each on 16 vCPUs (AMD EPYC, Intel Xeon).", "a core hole of a slab in VASP, in PBEsol and then r²SCAN and then HSE06, 6 runs (105 atoms): 905 to 1,302 s each on 16 vCPUs (AMD EPYC, Intel Xeon)."]}